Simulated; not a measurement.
{"formula": "La6Pt2Se3S", "space_group": "C2/m", "property": "electric field gradients and quadrupole couplings", "method": {"name": "r²SCAN+rVV10", "program": "dft", "known_error": "In our tests on 74 crystals, 83 quadrupole couplings of various elements lay typically 10% from the measured ones, and within 25% four times in five, though small ones can be far off."}, "notes": ["The gradients are for atoms at rest. Vzz is the tensor's principal value of largest size. A coupling is the size of eQVzz/h, for the isotope's tabulated quadrupole moment Q (Stone, IAEA, INDC(NDS)-0833, 2021). A site's number counts its element's sites in the structure's order.", "Spin–orbit coupling is left out, which can move the gradients at and beside Pt. In our tests it moved some heavy elements' by next to nothing, and Bi's in Bi₂Se₃ by over half."], "caution": "Some of these results are doubtful; see the notes after them.", "values": {"sites": {"La1": {"Vzz_1e21_V_per_m2": -2.33, "asymmetry": 0.73, "Vzz_axis": "along c", "isotope": "139La", "quadrupole_coupling_size_MHz": 11.6, "highest_NQR_line_MHz": 2.34}, "La2": {"Vzz_1e21_V_per_m2": -8.61, "asymmetry": 0.23, "Vzz_axis": "at 72° to its shortest bond (to Pt)", "isotope": "139La", "quadrupole_coupling_size_MHz": 42.9, "highest_NQR_line_MHz": 9.14}, "La3": {"Vzz_1e21_V_per_m2": -4.06, "asymmetry": 0.59, "Vzz_axis": "along its bonds to Pt and Se", "isotope": "139La", "quadrupole_coupling_size_MHz": 20.2, "highest_NQR_line_MHz": 4.17}, "Pt": {"Vzz_1e21_V_per_m2": null}, "Se1": {"Vzz_1e21_V_per_m2": 1.76, "asymmetry": 0.12}, "Se2": {"Vzz_1e21_V_per_m2": -0.67, "asymmetry": 0.54}, "S": {"Vzz_1e21_V_per_m2": 1.09, "asymmetry": 0.05, "isotope": "33S", "quadrupole_coupling_size_MHz": 1.83, "highest_NQR_line_MHz": 0.917}}}, "structure": {"cell": {"a": 19.1, "b": 4.178, "c": 8.671, "beta": 105.17}, "sites": [["La", "4i", 0.1662, 0, 0.6011], ["La", "4i", 0.1682, 0, 0.0717], ["La", "4i", 0.4986, 0, 0.2571], ["Pt", "4i", 0.3346, 0, 0.1665], ["Se", "2a", 0, 0, 0], ["Se", "4i", 0.3366, 0, 0.6622], ["S", "2c", 0, 0, 0.5]], "relaxed_in": "r²SCAN+rVV10", "starting_structure": "a calculated one from the Alexandria database"}, "ground_state": {"method": "r²SCAN+rVV10", "program": "dft", "energy_above_hull_meV_per_atom": 48, "magnetic_order": "none"}, "notes_on_the_results": {"notes": ["In 10²¹ V/m², Vzz comes out as −29.3 (asymmetry 0.44) at Pt. That isn't given as a value, since it's what is left of large parts that cancel, on which our codes have disagreed.", "At Se1, Se2 and S, a coarser mesh of k-points may change the gradient by up to a quarter, or by 0.04 × 10²¹ V/m² where it is small."]}, "run_times": {"this_property": ["r²SCAN+rVV10 single point with electric field gradients, 2 runs (12 atoms): 14 s (288 k-points) and 33 s (600 k-points) on 16 vCPUs (AMD EPYC)."]}}